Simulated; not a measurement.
{"material": "amorphous SiO₂/largely crystalline HfO₂ with an oxide layer of 75% Be and 25% Ce", "family": "dipole layers between amorphous silica and largely crystalline hafnia", "design": {"dopant": "Be", "codopant": "Ce", "share": 25}, "added_cations_1e14_per_cm2": {"Be": 5.44, "Ce": 1.81}, "method": "Learned potentials made this structure. NEP89 quenched the two films, and PET-MAD relaxed them, and then, with every mass set to 25 u, melted the middle of the stack at 5000 K, held it at 3200 K for 4.5 ps, cooled it to 1400 K in 9 ps and then to 100 K, and relaxed it. r²SCAN at 500 eV (PAW, Γ point, dipole correction) then relaxed it for up to 12 steps, towards 0.12 eV/Å. Atoms tagged 0 stayed where the potentials put them, and those tagged 2 moved as one body. The undoped stacks' and crystalline oxides' values were calculated beforehand in the DFT code, with the same PAW files. A threshold shift is the vacuum step of a blank, which is the same stack with a layer of HfO₂, less this stack's.", "check_against_measurements": "This method missed its check: for six elements, differences between mean shifts were 0.32 V off, where 0.25 was allowed and predicting no change gives 0.44. That supports a large change's direction, and not its size. The other quantities are unchecked. No measured shift was compared for Be. No measured shift was compared for Ce.", "limits": "There is no silicon channel, gate metal or fixed charge, and the layer was put at the interface by hand. The potentials have no explicit long-range electrostatics. PET-MAD's energies favour large dipoles more than r²SCAN's do, so it probably exaggerates differences between layers. The slab's free faces can set its gap. The melt's height is fixed by an assumed volume for each oxide, which the added thickness mostly repeats.", "note": "This is one small glass. Its step scatters from glass to glass by 0.6 to 1.2 V, depending on the layer, so only the mean of many is a prediction. A state's shares are as the DFT code divides it among the atoms, and another division would give other shares.", "zero_of_the_shifts": "The blank only adds HfO₂ to HfO₂, which should shift nothing, yet its vacuum step lies 0.26 ± 0.05 V from that of the stack with no layer, for an unknown cause. So the zero of these shifts is unsure by about that much, and those from the blank were mostly more negative than the measured ones. This layer's mean shift is negative from the blank and positive from the stack with no layer, so the calculation doesn't show which way it moves a threshold.", "threshold_shift_of_all_cells_V": {"mean": -0.1, "standard_error": 0.067, "cells": 124, "mean_from_the_stack_with_no_layer": 0.153}, "r2SCAN": {"vacuum_step_hafnia_less_silica_eV": -1.563, "slab_gap_eV": 1.66, "highest_filled_state_shares": {"O": 0.94, "Si": 0.02, "Hf": 0.01, "Be": 0.02, "Ce": 0.01}, "lowest_empty_state_shares": {"O": 0.04, "Si": 0.0, "Hf": 0.0, "Be": 0.0, "Ce": 0.96}, "threshold_shift_V": 0.829, "largest_force_left_eV_per_angstrom": 0.039, "dopants": {"Be": {"effective_coordination_number": 3.19, "oxygen_bond_angstrom": 1.564, "share_of_its_oxygens_on_Si": 0.31, "share_of_its_oxygens_on_Hf": 0.69}, "Ce": {"effective_coordination_number": 4.74, "oxygen_bond_angstrom": 2.227, "share_of_its_oxygens_on_Si": 0.45, "share_of_its_oxygens_on_Hf": 0.73}}, "Si_O_Si_bridges": 42, "oxygens_on_one_Si": 12, "O_O_bonds": 0}, "structure_from_the_learned_potentials": {"cell_angstrom": [10.5, 10.5, 28.0], "elements": "O O Si O O O O O O O Si O O O Si Si O O Si Si O O Si Si O O Si O Si Si O Si Si Si Si Si O Si Si O Si O Si O O O O O Si O O O O O O Si O O O O O O O Si O O Si O O O O O O Hf Hf Hf O O O Hf O O O O O Hf O O O Hf Hf Hf O O O Hf O O O O O Hf O O O O O O O Hf O O O O Hf O Hf O O Hf Hf O O O Hf O O O O O Hf O Hf Hf Hf Hf O Hf O O O Hf O Hf O Be Ce O O Be O O O O O Be Ce Be O Be O Be", "tags": "101000101101001011110110100000111000111111111010111100001000001000010111221122212111221111121222212112122121221211111212211122222221111211122221111111111111111111", "positions_angstrom": [[8.562, 8.553, 10.043], [10.096, 2.97, 6.029], [1.137, 9.78, 11.215], [10.276, 7.886, 8.152], [8.275, 9.634, 7.509], [0.673, 5.413, 7.271], [8.233, 4.581, 10.41], [6.567, 9.819, 5.364], [1.148, 6.28, 9.692], [1.459, 0.671, 11.963], [7.968, 6.648, 6.378], [3.812, 4.622, 12.938], [10.433, 0.871, 7.574], [6.603, 4.826, 8.37], [4.771, 5.561, 12.055], [10.237, 1.318, 6.019], [6.748, 4.122, 14.233], [7.567, 2.455, 12.436], [7.514, 1.78, 10.966], [1.468, 5.046, 10.688], [8.426, 7.992, 5.522], [3.817, 0.228, 13.084], [7.945, 3.175, 13.823], [3.906, 7.888, 7.928], [1.475, 5.674, 12.177], [9.047, 0.356, 5.395], [1.273, 0.52, 8.405], [5.052, 3.951, 6.549], [8.095, 9.594, 5.896], [8.754, 8.41, 8.461], [6.586, 2.669, 9.964], [3.868, 8.214, 10.976], [3.145, 2.649, 9.695], [2.573, 0.771, 5.865], [4.541, 2.48, 7.0], [5.128, 10.182, 6.029], [2.44, 8.816, 11.491], [2.883, 1.334, 12.411], [8.926, 8.27, 11.617], [5.841, 6.351, 13.018], [6.72, 4.276, 9.886], [5.176, 8.75, 11.799], [2.908, 3.926, 14.099], [2.732, 4.191, 10.056], [2.479, 2.453, 13.523], [2.347, 10.496, 7.3], [0.529, 0.826, 15.046], [4.578, 6.407, 7.779], [9.436, 3.538, 10.024], [0.274, 3.952, 10.782], [5.601, 4.861, 10.876], [9.044, 2.005, 10.398], [7.896, 7.128, 7.947], [5.435, 1.147, 6.711], [3.135, 2.264, 6.203], [9.962, 4.317, 6.991], [7.514, 8.64, 12.379], [4.354, 2.448, 8.606], [2.32, 7.533, 7.69], [6.473, 6.124, 6.021], [8.878, 5.3, 6.268], [1.109, 0.936, 5.184], [4.082, 8.507, 9.41], [0.96, 6.769, 8.165], [9.624, 3.639, 8.438], [4.681, 8.892, 6.915], [5.628, 5.337, 7.172], [1.844, 1.887, 9.079], [3.78, 10.468, 5.105], [10.27, 9.205, 11.877], [3.59, 1.956, 11.091], [0.995, 9.977, 9.606], [5.834, 5.7, 20.884], [7.089, 2.198, 22.465], [5.721, 7.481, 16.476], [0.186, 9.324, 15.445], [8.557, 5.703, 21.071], [5.835, 2.199, 20.883], [5.797, 0.45, 22.84], [10.492, 5.924, 18.55], [5.795, 7.455, 22.84], [4.649, 2.063, 17.401], [9.361, 8.114, 14.631], [0.205, 6.267, 16.588], [0.542, 3.951, 22.832], [9.673, 7.451, 21.358], [1.882, 0.455, 18.719], [9.562, 7.69, 19.227], [8.53, 5.439, 18.091], [7.949, 9.018, 18.315], [6.066, 1.869, 18.855], [7.091, 9.197, 22.465], [4.601, 0.479, 19.351], [3.309, 2.202, 21.08], [5.838, 9.196, 20.882], [9.672, 3.951, 21.357], [0.543, 0.45, 22.833], [5.44, 5.484, 17.239], [8.559, 9.2, 21.072], [3.843, 7.016, 15.743], [9.385, 4.094, 13.932], [4.421, 7.454, 21.37], [7.149, 6.576, 15.25], [8.239, 7.449, 22.888], [2.984, 3.951, 22.892], [2.359, 5.146, 17.704], [5.796, 3.953, 22.841], [3.845, 3.824, 15.384], [8.236, 3.951, 22.884], [1.834, 9.2, 22.465], [9.544, 2.806, 17.199], [0.542, 7.451, 22.833], [7.195, 0.295, 18.521], [3.166, 0.55, 15.658], [3.954, 4.075, 17.314], [1.799, 9.098, 16.87], [0.44, 2.045, 18.615], [0.585, 5.695, 20.876], [4.865, 3.971, 19.248], [1.835, 5.699, 22.464], [7.091, 5.701, 22.465], [1.559, 7.386, 18.678], [4.634, 9.193, 16.959], [7.37, 3.424, 18.726], [9.672, 0.452, 21.359], [3.307, 9.203, 21.08], [2.983, 0.452, 22.895], [3.308, 5.702, 21.078], [0.582, 2.199, 20.878], [8.238, 0.45, 22.887], [4.423, 0.452, 21.371], [9.883, 0.458, 19.241], [2.089, 6.971, 16.689], [0.718, 9.248, 18.722], [3.623, 0.245, 17.619], [4.424, 3.953, 21.368], [1.494, 7.93, 14.677], [10.267, 2.777, 15.349], [10.15, 3.919, 19.238], [0.584, 9.196, 20.878], [8.555, 2.2, 21.071], [1.836, 2.2, 22.464], [2.981, 7.451, 22.893], [6.593, 5.363, 18.866], [9.346, 6.794, 12.088], [6.106, 7.951, 13.016], [0.089, 6.136, 13.696], [6.96, 0.312, 10.954], [9.792, 9.358, 17.251], [8.767, 3.829, 18.159], [6.571, 7.442, 18.513], [1.514, 2.327, 16.823], [3.825, 6.643, 11.31], [8.508, 2.031, 14.837], [7.441, 8.709, 16.449], [1.896, 1.316, 15.698], [3.685, 9.2, 14.564], [8.051, 7.815, 15.33], [5.621, 8.547, 14.426], [6.608, 5.599, 14.205], [1.432, 4.452, 14.638], [6.514, 9.578, 11.575]]}, "structure_after_r2SCAN": {"cell_angstrom": [10.5, 10.5, 28.0], "elements": "O O Si O O O O O O O Si O O O Si Si O O Si Si O O Si Si O O Si O Si Si O Si Si Si Si Si O Si Si O Si O Si O O O O O Si O O O O O O Si O O O O O O O Si O O Si O O O O O O Hf Hf Hf O O O Hf O O O O O Hf O O O Hf Hf Hf O O O Hf O O O O O Hf O O O O O O O Hf O O O O Hf O Hf O O Hf Hf O O O Hf O O O O O Hf O Hf Hf Hf Hf O Hf O O O Hf O Hf O Be Ce O O Be O O O O O Be Ce Be O Be O Be", "tags": "101000101101001011110110100000111000111111111010111100001000001000010111221122212111221111121222212112122121221211111212211122222221111211122221111111111111111111", "positions_angstrom": [[8.588, 8.558, 10.047], [10.096, 2.97, 6.029], [1.214, 9.8, 11.205], [10.276, 7.886, 8.152], [8.275, 9.634, 7.509], [0.673, 5.413, 7.271], [8.287, 4.609, 10.396], [6.567, 9.819, 5.364], [1.145, 6.3, 9.696], [1.517, 0.693, 11.971], [7.968, 6.648, 6.378], [3.938, 4.597, 12.883], [10.433, 0.871, 7.574], [6.603, 4.826, 8.37], [4.882, 5.604, 12.065], [10.237, 1.318, 6.019], [7.029, 4.194, 14.347], [7.688, 2.526, 12.497], [7.578, 1.827, 11.036], [1.509, 5.054, 10.654], [8.426, 7.992, 5.522], [3.918, 0.244, 12.989], [8.184, 3.223, 13.862], [3.906, 7.888, 7.928], [1.6, 5.666, 12.147], [9.047, 0.356, 5.395], [1.273, 0.52, 8.405], [5.052, 3.951, 6.549], [8.095, 9.594, 5.896], [8.754, 8.41, 8.461], [6.622, 2.697, 10.039], [3.958, 8.247, 10.99], [3.14, 2.671, 9.67], [2.573, 0.771, 5.865], [4.541, 2.48, 7.0], [5.128, 10.182, 6.029], [2.524, 8.854, 11.47], [2.948, 1.358, 12.399], [9.03, 8.255, 11.599], [5.965, 6.358, 13.045], [6.771, 4.296, 9.884], [5.283, 8.761, 11.806], [3.094, 3.946, 14.098], [2.758, 4.23, 9.98], [2.62, 2.439, 13.602], [2.347, 10.496, 7.3], [0.888, 0.832, 14.975], [4.578, 6.407, 7.779], [9.479, 3.552, 10.025], [0.324, 3.959, 10.778], [5.683, 4.943, 10.861], [9.09, 2.028, 10.422], [7.896, 7.128, 7.947], [5.435, 1.147, 6.711], [3.135, 2.264, 6.203], [9.962, 4.317, 6.991], [7.636, 8.626, 12.385], [4.354, 2.448, 8.606], [2.32, 7.533, 7.69], [6.473, 6.124, 6.021], [8.878, 5.3, 6.268], [1.109, 0.936, 5.184], [4.135, 8.498, 9.412], [0.96, 6.769, 8.165], [9.624, 3.639, 8.438], [4.681, 8.892, 6.915], [5.628, 5.337, 7.172], [1.842, 1.889, 9.084], [3.78, 10.468, 5.105], [10.357, 9.2, 11.854], [3.592, 2.044, 11.093], [1.03, 9.974, 9.605], [6.342, 5.861, 20.811], [7.597, 2.359, 22.392], [6.094, 7.621, 16.424], [0.538, 9.376, 15.388], [9.065, 5.863, 20.998], [6.343, 2.36, 20.81], [6.305, 0.61, 22.767], [10.908, 6.065, 18.494], [6.303, 7.616, 22.767], [5.106, 2.232, 17.314], [9.699, 8.2, 14.545], [0.582, 6.412, 16.536], [1.05, 4.112, 22.759], [10.181, 7.611, 21.286], [2.341, 0.583, 18.617], [10.011, 7.849, 19.16], [8.963, 5.585, 18.018], [8.368, 9.157, 18.227], [6.532, 2.025, 18.766], [7.599, 9.358, 22.392], [5.077, 0.648, 19.271], [3.817, 2.362, 21.007], [6.346, 9.356, 20.809], [10.18, 4.111, 21.284], [1.051, 0.611, 22.76], [5.897, 5.609, 17.142], [9.067, 9.36, 20.999], [4.232, 7.082, 15.702], [9.63, 4.128, 13.891], [4.929, 7.614, 21.297], [7.483, 6.718, 15.107], [8.747, 7.609, 22.816], [3.492, 4.111, 22.819], [2.777, 5.24, 17.639], [6.304, 4.114, 22.768], [4.094, 3.896, 15.332], [8.744, 4.111, 22.811], [2.342, 9.36, 22.392], [9.95, 2.952, 17.131], [1.05, 7.611, 22.76], [7.659, 0.454, 18.424], [3.588, 0.67, 15.589], [4.409, 4.233, 17.23], [2.18, 9.193, 16.742], [0.876, 2.19, 18.516], [1.093, 5.855, 20.803], [5.313, 4.131, 19.169], [2.343, 5.859, 22.391], [7.599, 5.861, 22.392], [1.994, 7.518, 18.592], [4.984, 9.284, 16.955], [7.828, 3.579, 18.692], [10.18, 0.612, 21.286], [3.815, 9.364, 21.007], [3.491, 0.612, 22.822], [3.816, 5.863, 21.005], [1.09, 2.359, 20.805], [8.746, 0.61, 22.814], [4.931, 0.612, 21.298], [10.357, 0.607, 19.158], [2.474, 7.066, 16.617], [1.162, 9.389, 18.631], [4.077, 0.424, 17.546], [4.932, 4.114, 21.295], [1.848, 7.967, 14.605], [10.597, 2.8, 15.266], [10.595, 4.06, 19.161], [1.092, 9.356, 20.805], [9.063, 2.36, 20.998], [2.344, 2.361, 22.391], [3.489, 7.611, 22.82], [7.041, 5.509, 18.789], [9.461, 6.781, 12.074], [6.283, 7.944, 13.026], [0.271, 6.192, 13.682], [7.027, 0.362, 11.063], [10.189, 9.48, 17.19], [9.212, 3.981, 18.108], [6.994, 7.578, 18.446], [1.868, 2.377, 16.695], [3.906, 6.693, 11.38], [8.8, 2.067, 14.836], [7.823, 8.845, 16.365], [2.284, 1.405, 15.546], [3.957, 9.282, 14.538], [8.366, 7.96, 15.207], [5.901, 8.648, 14.408], [6.856, 5.662, 14.193], [1.636, 4.495, 14.627], [6.623, 9.584, 11.608]]}, "run_times": ["melt and quench of 2 cells with the learned potential PET-MAD, 64 runs (162 atoms): 1,854 to 4,591 s each on 4 vCPUs (AMD EPYC, Intel Xeon).", "r²SCAN relaxation, 128 runs (162 atoms): 320 to 6,192 s each on 16 vCPUs (AMD EPYC, Intel Xeon).", "HSE06 single point, 4 runs (162 atoms): 455 to 1,738 s each on 16 vCPUs (AMD EPYC, Intel Xeon)."]}